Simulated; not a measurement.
{"formula": "SrMn2P2", "space_group": "I4/mmm", "property": "relaxed structure and formation energy", "method": {"name": "r²SCAN", "program": "dft", "known_error": "On compounds other than oxides and halides in our tests, it missed measured formation enthalpies by 0.06 eV per atom and volumes by 1.6% on average. Its competing phases and elements may have used one too. Put on one zero, their energies agreed within 0.13 meV per atom in nine of ten, but about one magnetic run in fifty ended in another state."}, "notes": ["A learned potential took the relaxation's first steps, and DFT finished it. No distortion of lower symmetry was looked for, except any that an order of spins or orbitals brings, so the crystal may be unstable against one.", "The hull is built from a list of measured and predicted phases of these elements, in the same method. Most of those were relaxed by a learned potential and then loosely by DFT, which in a few left the potential's cell as it was.", "In our tests the cohesive energies of 22 transition metals missed by 0.4 eV per atom on average, and a compound carries its elements' errors in proportion.", "r²SCAN can choose the wrong magnetic order, or give one to a crystal that really has none."], "caution": "Some of these results are doubtful; see the notes after them.", "structure": {"cell": {"a": 3.967, "c": 12.556}, "sites": [["Sr", "2a", 0, 0, 0], ["Mn", "4d", 0, 0.5, 0.25], ["P", "4e", 0, 0, 0.3605]], "relaxed_in": "r²SCAN", "before_relaxation": {"source": "a calculated one from the Open Quantum Materials Database", "space_group": "I4/mmm", "cell": {"a": 3.771, "c": 11.997}, "sites": [["Sr", "2a", 0, 0, 0], ["Mn", "4d", 0, 0.5, 0.25], ["P", "4e", 0, 0, 0.3551]]}}, "values": {"formation_energy_eV_per_atom": -0.997, "energy_above_hull_meV_per_atom": 0, "cohesive_energy_eV_per_atom": 4.0, "band_gap_eV": 0.43, "gap_is_direct": false, "least_direct_gap_eV": 0.74, "density_g_per_cm3": 4.36, "volume_Å3_per_atom": 19.76, "magnetic_order": "antiferromagnetic", "kind_of_order_is_decided_in_this_method": true, "net_moment_μB_per_formula_unit": 0.0, "dimensions_of_bonding": 3, "is_polar": false, "nearest_neighbours_Å": {"Mn–P": 2.42, "Sr–P": 3.31}, "neighbours": {"Sr": "8 P at 3.31 Å [SrP₈ cube]", "Mn": "4 P at 2.42 Å and 4 Mn at 2.81 Å [MnP₄ tetrahedron]", "P": "4 Mn at 2.42 Å and 4 Sr at 3.31 Å"}, "shortest_distances_of_other_pairs_Å": {"Sr–Mn": 3.71, "Sr–Sr": 3.97}, "lowest_mixture_of_other_formulas": [{"formula": "Mn2P", "space_group": "Pnma", "share_of_atoms": 0.4, "formation_energy_eV_per_atom": -0.553, "structure_is_by_analogy": true}, {"formula": "Sr2MnP2", "space_group": "Ibam", "share_of_atoms": 0.333, "formation_energy_eV_per_atom": -1.17, "structure_is_from": "our own calculations"}, {"formula": "SrMnP2", "space_group": "P2_1/m", "share_of_atoms": 0.267, "formation_energy_eV_per_atom": -0.984, "structure_is_from": "our own calculations"}], "energy_above_that_mixture_meV_per_atom": -123}, "notes_on_the_results": {"notes": ["Through its 8 P, Sr shares faces with 4 Sr, edges with 4 Sr and 8 Mn, and corners with 16 Mn. Through its 4 P, Mn shares edges with 4 Sr and 4 Mn, and corners with 8 Sr and 4 Mn (Mn–P–Mn 110°).", "The formation energy is relative to fcc Sr (ferromagnetic in r²SCAN, unlike the real metal; the moments lower that metal by about 8 meV per Sr atom), antiferromagnetic δ-Mn (lower in r²SCAN than its usual form) and black P (measured enthalpies usually start from red P or else from white P, which lies higher).", "The Mn₂P in the mixture lies 18 meV per atom below a measured form, which is in space group P-62m (COD 1539073).", "Another structure of this formula, one from the Materials Project in space group P-3m1, lies 16 meV per atom above the crystal.", "The band gap is indirect, from a point near k = (0.05, 0.05, 0) to the zone-boundary point k = (0.5, 0.5, 0). The least direct gap lies at a point near k = (0, 0, 0.67). Here k is in the reciprocal axes of the conventional cell.", "Without a U, the gap in r²SCAN of a compound with moments on an open d shell can be several times too narrow."]}, "run_times": {"relaxation_and_ground_state": ["The learned potential PET-OMat, first guess at the structure, which DFT may not use (5 atoms): 8 s on 4 vCPUs (AMD EPYC).", "r²SCAN single point, 24 runs: from 5 s (5 atoms, 512 k-points, light settings) to 14 s (10 atoms, 256 k-points, spin-polarised, light settings) on 4 vCPUs (AMD EPYC), summing to 4.0 min.", "r²SCAN single point, 7 runs (spin-polarised, light settings): from 6 s (10 atoms, 288 k-points) to 13 s (20 atoms, 128 k-points) on 16 vCPUs (AMD EPYC), summing to 62 s.", "r²SCAN relaxation, 3 runs (5 atoms, spin-polarised, 6 steps): from 15 s (400 k-points) to 19 s (512 k-points) on 4 vCPUs (AMD EPYC), summing to 51 s.", "r²SCAN relaxation, 3 runs (spin-polarised): from 6 s (10 atoms, 96 k-points, 2 steps) to 10 s (10 atoms, 200 k-points, 6 steps) on 16 vCPUs (AMD EPYC), summing to 25 s.", "r²SCAN single point with band energies, 3 runs (5 atoms, 400 k-points, spin-polarised): from 12 s (bands at 16 k-points) to 19 s (bands at 128 k-points) on 4 vCPUs (AMD EPYC), summing to 44 s.", "Together these used 46 vCPU-minutes."]}}